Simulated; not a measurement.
{"material": "amorphous Zr₂Al₂O₇", "defect": "In in place of Al", "method": "These results are calculated by density functional theory, in the hybrid HSE06 unless a key names another functional. The film is modelled by 6 periodic cells, with no surface, which were chosen from 8 for a low energy and a wide gap. First the learned potential PET-MAD-S 1.6 quenched them from the melt at about 60 K/ps, with springs to keep hot anions from pairing. r²SCAN then aged each by keeping whichever of over 100 local disturbances lowered it, and r²SCAN+rVV10 relaxed it to zero stress. Plain r²SCAN then relaxed its atoms once more. Each site is a random Al atom of a cell. The film only relaxes about the defect, and isn't melted or annealed with it, so an impurity that was there during growth may be bonded otherwise. Our plane-wave PAW DFT code relaxed each charge at fixed volume and spin, first in r²SCAN (500 eV) from distorted starts and from the neighbouring charges' structures, and then in HSE06 (450 eV) from the best of those, at Γ. Spin–orbit coupling and zero-point motion are left out. Charged cells have Kumagai and Oba's correction, and vertical levels that of Gake et al., both in our own code, with the film's dielectric constants from perturbation theory in r²SCAN, at Γ in one to three of its cells.", "known_error": "In our tests, mostly on vacancies, H and main-group guests in oxides and nitrides, a site's thermodynamic level in HSE06 moved by 0.05 eV in VASP at the same structures (root mean square), by 0.2 in a cell four times as large, and by 0.2 with 60% more starts, which moved a mean of six sites by 0.1. Most hardly moved, and a few by 1 eV or more. Those starts moved HSE06's vertical levels by 0.4 eV, and formation energies in both HSE06 and r²SCAN by 0.2, apart from two sites in Si₃N₄. Where we compared them, HSE06's gaps of such cells lay from about 1.5 eV under measured ones (SiO₂ and AlN) to about 1 over (Nb₂O₅), so whether a level near an edge is in a real film's gap isn't settled.", "check_against_measurements": "In HSE06, eleven vertical levels in amorphous oxides were 0.9 eV from measured absorption, photoemission and detrapping energies (root mean square), which misses our bar of 0.6, though an absorption also has the attraction that these leave out. The error in a change was 1.2 eV, against 2.1 for predicting none. HSE06's thermodynamic levels in two silicate glasses failed against redox potentials in melts: under 80% of pairs were in order, and changes were worse than predicting none. A melt compensates each charge and these cells don't, and the errors follow the defect's charge, by about 1 eV for each unit.", "definitions": "A level is the Fermi level at which two relaxed charges are equal in energy, whatever barrier lies between them. A vertical level keeps the atoms of its first charge, and has no attraction between electron and hole. Each method's edges are its own highest filled and lowest empty levels of the same cell with nothing added. They can be tail states, and they and the film's own traps can lie on the miscoordinated atoms that a fast quench leaves. U is the level at which a charge gains an electron less that at which it loses one. It is given only at sites where every carrier is on or beside the defect, and the spin on the In changes in both steps with no bond between anions made or broken, so its mean needn't be the difference of the mean levels. A carrier counts as spread if under about half of it lies in a sphere of 15 atoms' volume. So small a cell can't hold a shallow, hydrogen-like state. A state with no unpaired electron is spin-restricted. Each method has its own state of each charge, which is the lowest that it found, except that one with a spread carrier has to be 0.7 eV lower to count, and one with a carrier trapped elsewhere 0.5 eV. Charges that weren't tried can be lower, as the film itself can trap further carriers. A bond is any contact within 0.45 Å of the covalent radii's sum that no third atom bridges at over 80°. Formation energies have the Fermi level at the method's own valence edge, and exchange atoms with tetragonal In and fcc Al. They leave out what the glass itself gained, where undoing the defect shows a gain. If the In held all the change, its formal valence would be the charge plus 3. An atom's spin or share is that in its Voronoi cell.", "charges_tried": ["+1", "0", "−1", "−2"], "site": "2 of 6", "place_angstrom": [3.51, 9.02, 5.2], "bonds_of_the_Al_that_was_there_in_r2scan": "O at 1.85, O at 1.88, O at 1.88, O at 1.90, O at 2.00, O at 2.16 Å", "the_host_cells_atoms_by_number_of_bonds_in_r2scan": {"Al": {"4": 7, "5": 10, "6": 3}, "O": {"2": 1, "3": 44, "4": 24, "5": 1}, "Zr": {"5": 1, "6": 4, "7": 10, "8": 5}}, "structure_before_relaxing_made_from_the_r2scan_host": {"lattice_angstrom": [[10.906, -0.056, -0.169], [-0.057, 10.584, 0.031], [-0.17, 0.031, 10.558]], "positions_angstrom": {"Al1": [3.55, 3.93, 9.39], "Al2": [6.1, 5.06, 1.66], "Al3": [6.37, 8.73, 8.16], "Al4": [2.34, 6.41, 5.36], "Al5": [7.37, 2.56, -0.12], "Al6": [3.26, 8.27, 7.89], "Al7": [9.19, 10.02, 7.3], "Al8": [7.34, 7.09, 10.39], "Al9": [6.21, 3.18, 7.43], "Al10": [3.85, 9.82, 2.45], "Al11": [1.69, 1.82, 9.35], "Al12": [5.55, 7.2, 3.31], "Al13": [10.15, 10.46, 10.35], "Al14": [8.52, 5.2, 7.94], "Al15": [10.39, 1.71, 5.35], "Al16": [9.75, 10.48, 2.83], "Al17": [2.32, 9.44, 0.17], "Al18": [0.51, 7.87, 9.12], "Al19": [1.7, 11.08, 6.83], "O20": [8.63, 7.05, 11.61], "O21": [9.28, 9.27, 5.56], "O22": [7.06, 4.76, 7.01], "O23": [3.32, 0.02, 4.25], "O24": [10.43, 8.75, 7.73], "O25": [4.67, 5.93, 2.3], "O26": [8.99, 6.41, 6.73], "O27": [6.18, 1.02, -0.25], "O28": [7.41, 1.8, 1.68], "O29": [6.36, 7.21, 7.3], "O30": [5.49, 0.22, 2.3], "O31": [6.04, 6.27, 0.26], "O32": [1.94, 3.55, 8.69], "O33": [9.99, 4.17, 8.03], "O34": [9.24, 3.93, 2.27], "O35": [2.39, 9.46, 6.8], "O36": [4.09, 9.04, 0.71], "O37": [6.7, 1.2, 4.71], "O38": [6.93, 7.88, 4.49], "O39": [4.21, 8.38, 3.57], "O40": [0.64, 4.02, 0.69], "O41": [9.15, 10.62, 1.08], "O42": [0.5, 9.16, -0.08], "O43": [4.7, 9.33, 8.39], "O44": [0.96, 0.86, 5.25], "O45": [6.14, 3.69, 0.49], "O46": [4.06, 6.75, 8.67], "O47": [0.84, 3.34, 3.15], "O48": [7.54, 2.78, 8.6], "O49": [1.65, 8.02, 4.74], "O50": [10.92, 3.38, 5.59], "O51": [9.26, 1.2, 6.61], "O52": [9.32, 6.59, 4.29], "O53": [0.67, 1.4, 7.9], "O54": [0.88, 6.72, 7.64], "O55": [3.35, 5.02, 0.09], "O56": [2.49, 0.24, 9.57], "O57": [-0.05, 6.53, 10.08], "O58": [3.41, 3.38, 2.35], "O59": [6.54, 8.3, 1.95], "O60": [11.32, 0.77, 2.28], "O61": [11.07, 1.51, 10.19], "O62": [7.11, 5.95, 2.95], "O63": [2.27, 8.2, 9.41], "O64": [4.89, 4.11, 8.3], "O65": [5.38, 5.88, 4.95], "O66": [2.07, 9.42, 2.02], "O67": [2.35, 6.92, 1.37], "O68": [2.64, 5.55, 3.83], "O69": [3.66, 2.33, 10.12], "O70": [8.97, 2.99, 10.47], "O71": [9.2, 0.17, 8.93], "O72": [9.46, 1.5, 3.8], "O73": [3.62, 7.45, 6.23], "O74": [7.02, 8.71, 9.83], "O75": [3.27, 2.56, 4.76], "O76": [5.43, 3.31, 5.74], "O77": [3.28, 1.29, 7.22], "O78": [8.42, 4.11, 4.71], "O79": [0.2, 5.95, 2.46], "O80": [8.19, 5.76, 9.53], "O81": [10.3, 8.76, 2.85], "O82": [5.84, 3.52, 2.98], "O83": [8.05, 9.89, 3.18], "O84": [5.15, 9.82, 5.7], "O85": [5.7, 1.45, 7.48], "O86": [7.44, 9.72, 7.21], "O87": [2.92, 5.02, 6.4], "O88": [0.59, 5.84, 5.43], "O89": [3.26, 0.96, 1.84], "Zr90": [4.24, 4.26, 4.19], "Zr91": [4.08, 6.97, 0.2], "Zr92": [8.42, 7.77, 2.87], "Zr93": [4.92, 5.83, 7.11], "Zr94": [7.63, 2.58, 3.56], "Zr95": [2.12, 1.52, 3.42], "Zr96": [1.18, 7.86, 2.78], "Zr97": [10.49, 2.47, 1.46], "Zr98": [7.51, 5.91, 5.24], "Zr99": [4.69, 1.32, 5.65], "Zr100": [6.97, 10.15, 1.22], "Zr101": [7.13, 9.82, 5.18], "Zr102": [10.48, 7.59, 5.98], "Zr103": [9.57, 2.16, 8.51], "Zr104": [4.47, 0.68, 8.89], "Zr105": [0.96, 4.65, 7.22], "Zr106": [4.93, 2.12, 1.46], "Zr107": [10.36, 4.63, 3.93], "Zr108": [2.13, 4.92, 1.82], "Zr109": [9.77, 5.38, 10.95], "In110": [3.51, 9.02, 5.2]}}, "gap_in_hse06_ev": 5.45, "gap_in_r2scan_ev": 4.21, "levels": [{"charges": "+1/0", "above_valence_edge_in_hse06_ev": 0.53, "below_conduction_edge_in_hse06_ev": 4.91, "above_valence_edge_in_r2scan_ev": -0.15, "notes_on_hse06": ["Here the spin changes on the atoms beside the In, and hardly on the In itself."]}, {"charges": "0/−1", "above_valence_edge_in_hse06_ev": 4.82, "below_conduction_edge_in_hse06_ev": 0.62, "above_valence_edge_in_r2scan_ev": 4.37, "notes_on_hse06": ["Here a carrier lies mainly on the film's atoms beyond the defect's first neighbours at charge −1, in a trap that the film has anyway or that the defect made."]}, {"charges": "−1/−2", "above_valence_edge_in_hse06_ev": 4.13, "below_conduction_edge_in_hse06_ev": 1.32, "above_valence_edge_in_r2scan_ev": 3.1, "notes_on_hse06": ["Here a carrier lies mainly on the film's atoms beyond the defect's first neighbours at charge −1, in a trap that the film has anyway or that the defect made."]}, {"charges": "0/−2", "above_valence_edge_in_hse06_ev": 4.48, "below_conduction_edge_in_hse06_ev": 0.97, "above_valence_edge_in_r2scan_ev": 3.74}], "vertical_levels": [{"from_charge": "+1", "to_charge": "0", "above_valence_edge_in_hse06_ev": 1.99, "below_conduction_edge_in_hse06_ev": 3.45}, {"from_charge": "−2", "to_charge": "−1", "above_valence_edge_in_hse06_ev": 1.61, "below_conduction_edge_in_hse06_ev": 3.84}], "states_in_hse06": [{"charge": "+1", "unpaired_electrons": 1, "carriers": "on or beside the defect", "lowest_of_the_charges_tried_at_fermi_levels": "below 0.53 eV", "formation_energy_in_r2scan_ev": 4.14, "correction_included_in_hse06_ev": 0.27, "bonds_of_the_added_In": "O at 2.04, O at 2.08, O at 2.14, O at 2.16, O at 2.17, O at 2.23 Å", "atoms_with_most_spin": [{"atom": "O84", "spin": 0.81, "from_the_added_atom_angstrom": 2.2, "bonds": "Zr at 2.20, In at 2.23, Zr at 2.24 Å"}], "other_minima": [{"uncorrected_energy_over_this_in_hse06_ev": -0.16, "unpaired_electrons": 1, "carriers": "some trapped elsewhere in the film"}, {"uncorrected_energy_over_this_in_hse06_ev": 0.31, "unpaired_electrons": 1}], "unpaired_electrons_tried_in_either_method": [1], "starts": {"HSE06": 4, "r²SCAN": 8}, "largest_force_ev_per_angstrom": 0.034, "relaxed_positions_of_atoms_that_moved_over_0.15_angstrom": {"Al4": [2.25, 6.29, 5.37], "Al8": [7.3, 7.22, 10.58], "Al10": [3.98, 9.82, 2.29], "Al12": [5.5, 7.03, 3.46], "O20": [8.7, 6.93, 11.69], "O23": [3.62, 0.23, 4.14], "O25": [4.62, 5.78, 2.4], "O29": [6.31, 7.2, 7.09], "O30": [5.59, 0.19, 2.13], "O35": [2.15, 9.39, 6.93], "O39": [4.39, 8.4, 3.39], "O41": [9.25, 10.76, 1.08], "O43": [4.69, 9.32, 8.2], "O49": [1.49, 7.88, 4.64], "O59": [6.92, 8.37, 1.56], "O73": [3.48, 7.33, 6.3], "O74": [7.07, 8.7, 9.65], "Zr96": [1.09, 7.85, 2.65], "Zr99": [4.71, 1.47, 5.65], "Zr100": [7.13, 10.28, 1.07], "Zr101": [7.31, 9.89, 5.08], "In110": [3.27, 9.02, 5.1]}}, {"charge": "0", "unpaired_electrons": 0, "lowest_of_the_charges_tried_at_fermi_levels": "above 0.53 eV and below 4.48 eV", "formation_energy_in_r2scan_ev": 3.99, "bonds_of_the_added_In": "O at 2.05, O at 2.07, O at 2.12, O at 2.13, O at 2.21, O at 2.25 Å", "unpaired_electrons_tried_in_either_method": [0], "starts": {"HSE06": 2, "r²SCAN": 8}, "largest_force_ev_per_angstrom": 0.015, "relaxed_positions_of_atoms_that_moved_over_0.15_angstrom": {"Al8": [7.3, 7.23, 10.6], "Al10": [3.94, 9.83, 2.32], "Al12": [5.5, 7.0, 3.45], "O20": [8.7, 6.95, 11.7], "O23": [3.51, 0.18, 4.05], "O25": [4.61, 5.76, 2.4], "O29": [6.3, 7.21, 7.12], "O30": [5.56, 0.21, 2.16], "O35": [2.18, 9.38, 6.93], "O39": [4.37, 8.35, 3.35], "O49": [1.55, 7.89, 4.67], "O59": [6.91, 8.36, 1.58], "O73": [3.5, 7.31, 6.33], "O74": [7.07, 8.7, 9.67], "O77": [3.33, 1.17, 7.14], "O84": [5.28, 9.93, 5.68], "O89": [3.3, 0.94, 1.69], "Zr100": [7.11, 10.27, 1.09]}}, {"charge": "−1", "unpaired_electrons": 1, "carriers": "some trapped elsewhere in the film", "formation_energy_in_r2scan_ev": 8.36, "correction_included_in_hse06_ev": -0.06, "bonds_of_the_added_In": "O at 2.04, O at 2.07, O at 2.12, O at 2.13, O at 2.20, O at 2.25 Å", "atoms_with_most_spin": [{"atom": "Zr106", "spin": 0.26, "from_the_added_atom_angstrom": 5.4, "bonds": "O at 2.06, O at 2.14, O at 2.18, O at 2.23, O at 2.29, O at 2.37, O at 2.44, O at 2.50 Å"}, {"atom": "Zr99", "spin": 0.18, "from_the_added_atom_angstrom": 3.2, "bonds": "O at 2.10, O at 2.13, O at 2.13, O at 2.13, O at 2.14, O at 2.25, O at 2.27 Å"}, {"atom": "Zr90", "spin": 0.12, "from_the_added_atom_angstrom": 5.1, "bonds": "O at 2.03, O at 2.10, O at 2.10, O at 2.14, O at 2.17, O at 2.19, O at 2.53 Å"}], "other_minima": [{"uncorrected_energy_over_this_in_hse06_ev": 0.51, "unpaired_electrons": 1, "carriers": "on or beside the defect"}], "unpaired_electrons_tried_in_either_method": [1], "starts": {"HSE06": 2, "r²SCAN": 15}, "largest_force_ev_per_angstrom": 0.026, "relaxed_positions_of_atoms_that_moved_over_0.15_angstrom": {"Al8": [7.34, 7.23, 10.57], "Al10": [3.94, 9.83, 2.31], "Al12": [5.48, 7.01, 3.45], "O20": [8.72, 6.94, 11.7], "O23": [3.48, 0.18, 4.08], "O29": [6.32, 7.21, 7.07], "O30": [5.58, 0.15, 2.16], "O35": [2.18, 9.37, 6.95], "O37": [6.82, 1.3, 4.69], "O39": [4.35, 8.36, 3.37], "O41": [9.27, 10.77, 1.09], "O49": [1.56, 7.89, 4.68], "O59": [6.95, 8.38, 1.53], "O73": [3.51, 7.32, 6.34], "O74": [7.11, 8.67, 9.62], "O75": [3.13, 2.63, 4.87], "O77": [3.34, 1.17, 7.13], "O82": [5.95, 3.64, 2.91], "O84": [5.29, 9.95, 5.64], "Zr95": [2.24, 1.63, 3.33], "Zr99": [4.73, 1.4, 5.53], "Zr100": [7.12, 10.29, 1.09]}}, {"charge": "−2", "unpaired_electrons": 0, "carriers": "on or beside the defect", "lowest_of_the_charges_tried_at_fermi_levels": "above 4.48 eV", "formation_energy_in_r2scan_ev": 11.46, "correction_included_in_hse06_ev": -0.06, "bonds_of_the_added_In": "O at 2.10, O at 2.11, O at 2.17, Al at 2.57, Al at 3.07 Å", "other_minima": [{"uncorrected_energy_over_this_in_hse06_ev": 0.42, "unpaired_electrons": 0}, {"uncorrected_energy_over_this_in_hse06_ev": 0.53, "unpaired_electrons": 0, "carriers": "some trapped elsewhere in the film"}, {"uncorrected_energy_over_this_in_hse06_ev": 0.8, "unpaired_electrons": 2, "carriers": "some trapped elsewhere in the film"}], "unpaired_electrons_tried_in_either_method": [0, 2], "starts": {"HSE06": 4, "r²SCAN": 34}, "largest_force_ev_per_angstrom": 0.032, "relaxed_positions_of_atoms_that_moved_over_0.15_angstrom": {"Al1": [3.65, 3.8, 9.52], "Al3": [6.22, 8.65, 7.85], "Al6": [3.09, 8.19, 7.86], "Al8": [7.32, 7.18, 10.51], "Al10": [4.16, 9.71, 1.83], "Al11": [1.49, 1.88, 8.92], "Al12": [5.22, 6.97, 3.21], "Al13": [10.22, 10.6, 10.28], "Al14": [8.47, 5.37, 7.92], "Al15": [10.44, 1.74, 5.55], "Al16": [9.89, 10.57, 2.84], "Al17": [2.28, 9.59, -0.02], "Al19": [2.03, 10.64, 6.26], "O20": [8.56, 6.57, 11.84], "O21": [9.52, 9.33, 5.63], "O23": [3.19, -0.01, 4.82], "O24": [10.21, 8.6, 7.94], "O25": [4.53, 5.52, 2.38], "O27": [6.37, 1.07, -0.34], "O29": [6.18, 7.22, 6.84], "O30": [5.74, 0.07, 2.13], "O32": [2.09, 3.53, 8.72], "O33": [9.89, 4.28, 8.06], "O35": [1.73, 9.12, 7.02], "O36": [4.15, 9.79, 0.05], "O37": [6.8, 1.43, 4.73], "O38": [7.14, 8.12, 4.48], "O39": [4.8, 8.04, 1.83], "O41": [9.36, 10.98, 1.09], "O43": [4.53, 9.34, 7.99], "O49": [1.46, 7.83, 4.51], "O50": [10.79, 3.47, 5.48], "O51": [9.12, 1.14, 6.6], "O53": [0.37, 2.11, 7.59], "O54": [0.8, 6.59, 7.84], "O56": [2.24, 0.41, 9.4], "O57": [-0.06, 6.68, 10.37], "O58": [3.43, 3.19, 2.39], "O59": [7.41, 8.49, 1.23], "O60": [11.5, 0.76, 2.24], "O61": [11.03, 1.63, 9.97], "O62": [6.88, 6.2, 2.97], "O66": [2.36, 9.26, 1.76], "O67": [2.41, 6.77, 1.42], "O68": [2.63, 5.35, 3.91], "O69": [3.9, 2.24, 10.26], "O73": [3.42, 7.34, 6.29], "O74": [6.87, 8.45, 9.41], "O77": [3.17, 1.07, 7.22], "O78": [8.31, 4.32, 4.63], "O81": [10.31, 8.83, 2.61], "O83": [8.19, 10.01, 3.12], "O84": [5.51, 10.03, 5.54], "O85": [5.59, 1.53, 7.61], "O88": [0.55, 5.82, 5.59], "O89": [3.55, 0.79, 2.22], "Zr93": [4.77, 5.76, 7.07], "Zr94": [7.8, 2.69, 3.56], "Zr96": [1.13, 7.85, 2.57], "Zr98": [7.42, 6.18, 5.28], "Zr99": [4.76, 1.32, 5.79], "Zr100": [7.29, 10.42, 1.03], "Zr101": [7.46, 10.11, 5.12], "Zr102": [10.61, 7.65, 6.11], "Zr103": [9.45, 2.26, 8.47], "Zr104": [4.36, 0.55, 8.98], "Zr106": [5.08, 2.05, 1.53], "Zr107": [10.29, 4.77, 3.94], "In110": [4.1, 8.71, 4.74]}}]}